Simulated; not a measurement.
{"formula": "Mg2TeSe", "space_group": "P3m1", "property": "point defect", "of": {"defect": "Te on Se's site"}, "method": {"name": "HSE06 supercell at one k-point, with the atoms held where r²SCAN+rVV10 left them after a search in PBEsol, and corrected for its size", "program": "VASP 6.6.1, with our DFT code for the band gap and the permittivities, and pydefect 0.10.1 for the correction"}, "notes": ["Charges from +2 to −2 were calculated, in a supercell of 48 atoms whose images lie 11.3 Å apart. There, at one mean-value k-point, away from Γ, VASP relaxed 17 defect structures with PBEsol, and then, with r²SCAN+rVV10, the best at each charge that the defect held. A relaxation stops, often at its first step in the second functional, once it is predicted to gain under 4 meV more in the first or 8 meV in the second, and that gain is counted. One that runs out of steps may have up to 50 meV left. The size correction (after Kumagai and Oba) uses a static permittivity of 7.0 to 7.5 by axis.", "An electron that might trap itself beside it wasn't sought. Only the nearest neighbours are listed, so longer bonds may be left out.", "The remaining notes are on the crystal's structure and ground state.", "The gap in r²SCAN+rVV10 is typically 20 to 30% too narrow, by our tests.", "With spin–orbit coupling a gap in r²SCAN+rVV10 is usually too narrow, so it needn't be nearer the real one than the gap without."], "caution": "Some of these results are doubtful; see the notes after them.", "values": {"host_band_gap_eV": 2.67, "stable_charges": [0], "transition_levels": []}, "structure": {"cell": {"a": 4.38, "c": 7.116}, "sites": [["Mg", "1a", 0, 0, 0], ["Mg", "1b", "1/3", "2/3", 0.4598], ["Te", "1a", 0, 0, 0.6073], ["Se", "1b", "1/3", "2/3", 0.0989]], "relaxed_in": "r²SCAN+rVV10", "starting_structure": "a calculated one from the Alexandria database"}, "ground_state": {"method": "r²SCAN+rVV10", "program": "our DFT code", "energy_above_hull_meV_per_atom": 35, "magnetic_order": "none"}, "notes_on_the_results": {"notes": ["VASP then ran HSE06 on one of the defect's structures and on the perfect cell, with the atoms held. Those are the states that were stable in r²SCAN or might become so, and the hybrid hasn't tested any other charge. The valence-band top is the perfect cell's highest level, moved by r²SCAN's step from its k-point to the true top, and the gap of 2.7 eV is HSE06's by our DFT code. These values leave out spin–orbit coupling, which narrows the ground state's gap by 0.26 eV.", "The defect is neutral at every Fermi level, with no level found in the gap. No positive state was found to be stable in the gap. No negative state was found to be stable in the gap.", "Counting from the valence-band top, the study from r²SCAN+rVV10's energies, in the same gap, has no level in the gap.", "At a charge of 0, it has 4 Mg at 2.75 to 2.79 Å, where Se had 4 Mg at 2.57 to 2.63 Å.", "HSE06 often makes so wide a gap too narrow, by a few tenths of an eV or, in the widest, by over 2 eV, so levels may lie further from one edge or both than is given, and one just inside the true gap may be missed.", "The remaining notes are on the crystal's structure and ground state.", "Another structure of this formula, one from Alexandria in space group I-42d, lies 12 meV per atom below the crystal."], "on_the_method": {"known_error": "This sort of defect wasn't checked systematically, but donors' levels deeper than 0.1 eV were 0.3 eV from measured ones on average, and anion vacancies' 0.5 eV."}}, "run_times": {"this_property": ["Our DFT code, r²SCAN single point, 2 runs (4 atoms): 6 s (108 k-points) and 11 s (450 k-points) on 4 vCPUs (AMD EPYC).", "Our DFT code, r²SCAN single point with band energies, 2 runs (4 atoms, 108 k-points): 6 s (bands at 7 k-points) and 11 s (bands at 68 k-points) on 4 vCPUs (AMD EPYC).", "Our DFT code, HSE06 single point (4 atoms, 108 k-points): 12 s on 16 vCPUs (AMD EPYC).", "Our DFT code, r²SCAN single point with band energies (4 atoms, 196 k-points, bands at 4 k-points): 8 s on 4 vCPUs (Intel Xeon).", "Our DFT code, r²SCAN DFPT Γ-point phonons, permittivity and Born charges with their ground state (4 atoms, 144 k-points, further k-points of its own for the field's response): 42 s on 4 vCPUs (AMD EPYC).", "pydefect, finite-size charge corrections, 20 runs: 2 to 4 s each on 4 vCPUs (Intel Xeon), summing to 47 s.", "Its runs, timed or not, include those on the perfect crystal, and the semilocal search for the defect's structures."]}}